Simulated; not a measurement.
{"formula": "La2IrPd3Al4", "space_group": "P-4m2", "property": "Bader charges", "method": {"name": "r²SCAN, with Bader's analysis of the density", "program": "our DFT code", "known_error": "In our tests on over 100 crystals, our DFT code's and VASP's mean charges of an element differed by 0.01 e in the median, and by about 0.3 e at most, in perchlorates, where our DFT code's match a calculation with all the electrons."}, "notes": ["Sites are numbered by element in the order of the structure's list, and are given only where an element's atoms differ by 0.05 e or more.", "A Bader charge is not an oxidation state: in a salt it's usually smaller, and in an alloy it also counts how the atoms share the space.", "Our own script averages the atoms' charges, and gives any maximum of the density on a bond between two like atoms of a non-metal or metalloid to those atoms.", "Electrons between the atoms, as in an electride, count as an atom's unless the density has a maximum there.", "The values leave out spin–orbit coupling."], "structure": {"cell": {"a": 4.354, "c": 10.252}, "sites": [["La", "2g", 0, 0.5, 0.2446], ["Ir", "1a", 0, 0, 0], ["Pd", "1b", 0.5, 0.5, 0], ["Pd", "2g", 0, 0.5, 0.6307], ["Al", "1c", 0.5, 0.5, 0.5], ["Al", "1d", 0, 0, 0.5], ["Al", "2g", 0, 0.5, 0.8796]], "relaxed_in": "r²SCAN", "starting_structure": "a calculated one from the Alexandria database"}, "values": {"mean_charges_e": {"La": 1.57, "Ir": -2.43, "Pd": -2.24, "Al": 1.5}, "charges_of_unlike_sites_e": {"Pd1": -1.47, "Pd2": -2.62, "Al1": 1.36, "Al2": 1.35, "Al3": 1.65}, "mean_basin_volumes_Å3": {"La": 21.6, "Ir": 28.9, "Pd": 28.3, "Al": 9.3}}, "ground_state": {"method": "r²SCAN", "program": "our DFT code", "energy_above_hull_meV_per_atom": 11, "magnetic_order": "none"}, "run_times": {"this_property": ["Our DFT code, r²SCAN single point with Bader charges (10 atoms, 432 k-points): 34 s on 4 vCPUs (AMD EPYC)."]}}